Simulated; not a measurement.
{"formula": "SrCa2RhIn", "space_group": "P4/mmm", "property": "Bader charges", "method": {"name": "r²SCAN, with Bader's analysis of the density", "program": "our DFT code", "known_error": "In our tests on over 100 crystals, our DFT code's and VASP's mean charges of an element differed by 0.01 e in the median, and by about 0.3 e at most, in perchlorates, where our DFT code's match a calculation with all the electrons."}, "notes": ["A Bader charge is not an oxidation state: in a salt it's usually smaller, and in an alloy it also counts how the atoms share the space.", "Our own script averages the atoms' charges, and gives any maximum of the density on a bond between two like atoms of a non-metal or metalloid to those atoms.", "Electrons between the atoms, as in an electride, count as an atom's unless the density has a maximum there.", "The remaining notes are on the crystal's structure and ground state.", "r²SCAN can give a metal moments that are too large, or that the real one lacks, and can choose the wrong order."], "values": {"mean_charges_e": {"Sr": 1.05, "Ca": 1.16, "Rh": -2.13, "In": -0.98}, "mean_basin_volumes_Å3": {"Sr": 29.2, "Ca": 18.1, "Rh": 40.1, "In": 46.5}, "electrons_outside_the_atoms_per_formula_unit": 0.27}, "structure": {"cell": {"a": 5.411, "c": 5.356}, "sites": [["Sr", "1a", 0, 0, 0], ["Ca", "2e", 0, 0.5, 0.5], ["Rh", "1d", 0.5, 0.5, 0.5], ["In", "1c", 0.5, 0.5, 0]], "relaxed_in": "r²SCAN", "starting_structure": "a calculated one from the Alexandria database"}, "ground_state": {"method": "r²SCAN", "program": "our DFT code", "energy_above_hull_meV_per_atom": 91, "magnetic_order": "ferromagnetic"}, "notes_on_the_results": {"notes": ["The density has maxima away from the nuclei, whose 0.27 electrons per formula unit belong to no atom.", "The basins leave out 3% of the cell, where the density is under 0.001 electrons per bohr³ or belongs to no atom."]}, "run_times": {"this_property": ["Our DFT code, r²SCAN single point with Bader charges, 2 runs (5 atoms, 588 k-points, spin-polarised): 54 to 69 s each on 4 vCPUs (AMD EPYC)."]}}